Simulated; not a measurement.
{"material": "amorphous Zr₆₆Al₂₂Ti₁₂ oxide", "nominal_atomic_percent": {"Al": 7.61, "O": 65.4, "Ti": 4.15, "Zr": 22.84}, "how_its_cells_were_made": "The learned potential PET-MAD-S 1.6 cooled 6 melts of about 101 atoms (starting temperature 3600 to 4100 K) at 79 to 90 K/ps, with its pressure corrected to DFT's, to 45% of their starting temperature, and then to 300 K in a few ps. VASP, in r²SCAN+rVV10 without spin, then relaxed each glass's atoms and volume at 0 K. Springs kept the hot anions from pairing. So fast a quench leaves more disorder than a real glass has, and the composition may really crystallise or unmix.", "cells": 6, "density": {"method": "The volume that VASP's r²SCAN+rVV10 gave after the learned potential's quench.", "known_error": "It was 4% from the measured density (root mean square) in 45 oxide glasses and dense films.", "g_per_cm3": 4.92}, "thermal_conductivity": {"method": "Calculated by the harmonic theory of Allen and Feldman, in r²SCAN+rVV10 without spin, by our plane-wave PAW DFT code. That relaxed each cell's atoms again at its volume, to 0.003 eV/Å, and found its force constants by perturbation theory, at 500 eV and Γ. They were interpolated to 4×4×4 wavevectors, with the long-ranged forces of the Born charges. A mode's diffusivity sums its couplings to the others by the heat flux, and we gave that sum's delta function a Gaussian's standard deviation of 1.2 meV, which is four spacings of the lower half of the modes. The modes have Bose–Einstein statistics, and the structure is frozen at every temperature. Anharmonicity, the long free paths of sound waves, any electrons' heat and a film's interfaces are left out.", "known_error": "It usually reads low, and it failed its check on films. For about 55 bulk oxide glasses at room temperature, it gave a median 0.8 of the measured value, and 0.65 to 1.1 for eight in ten. About a quarter of those were measured as diffusivities, which we multiplied by our own heat capacities. For 19 oxide and nitride films the median was 0.8 too, but that range was 0.5 to 1.6, and it predicted the changes between one laboratory's films no better than assuming none. In–Zn and In–Ga–Zn oxides read 0.45 to 0.75, and no oxide of Hf or Zr could be checked. Other temperatures are nearly unchecked, and the cold values can be much lower still, as Si₃N₄'s was at 100 K.", "numerical_tests": "In tests on three to fourteen oxide cells each, other k-points, a higher cutoff or HSE06 moved the value at 300 K by under 2%. Twice the atoms moved Al₂O₃'s by 2%, and SiO₂'s by −1 ± 8%. VASP's force constants, with our own sum, agreed within 3% in two cells.", "cautions": ["Some of these results are doubtful; see the notes after them."], "at_300_k_w_per_m_k": 1.06, "its_standard_error_over_the_cells": 0.02, "by_cell_at_300_k_w_per_m_k": {"1": 1.12, "2": 1.13, "3": 1.02, "4": 1.02, "5": 1.06, "6": 1.02}, "thermal_diffusivity_at_300_k_mm2_per_s": 0.419, "by_temperature_w_per_m_k": {"100 K": 0.477, "150 K": 0.699, "200 K": 0.863, "250 K": 0.98, "300 K": 1.06, "400 K": 1.17, "500 K": 1.23, "600 K": 1.26}, "notes_on_the_results": {"cautions": ["In cell 4, some interpolated modes away from Γ are imaginary, and are left out.", "In cell 4, halving or doubling the Gaussian changes the value at 100 K by 10%."]}}, "minimum_thermal_conductivity": {"method": "Cahill and Pohl's formula, for comparison, with the speeds of sound from Voigt's averages of VASP's r²SCAN+rVV10 elastic constants. For those a learned potential proposed how the ions follow a strain.", "known_error": "For about 75 oxides and nitrides, the value at 300 K was a median 1.0 times the measured one, and 0.7 to 1.6 for eight in ten. Such cells' Young's moduli average about a fifth under the measured ones, so the speeds are probably a tenth low.", "longitudinal_and_transverse_speeds_km_per_s": [6.31, 3.35], "at_300_k_w_per_m_k": 1.2, "at_high_temperature_w_per_m_k": 1.4}, "thermodynamics": {"method": "Our harmonic sums over the same r²SCAN+rVV10 modes of our DFT code, at constant volume.", "known_error": "They weren't checked against measurements. They leave out anharmonicity, expansion, the glass transition and the configurational entropy.", "heat_capacity_j_per_g_k": {"100 K": 0.183, "150 K": 0.299, "200 K": 0.393, "250 K": 0.464, "300 K": 0.516, "400 K": 0.583, "500 K": 0.621, "600 K": 0.645}, "vibrational_entropy_at_300_k_j_per_k_and_mole_of_atoms": 17.2, "zero_point_energy_mev_per_atom": 73.6}, "vibrations": {"method": "Our sums over the same harmonic r²SCAN+rVV10 modes and Allen–Feldman diffusivities of our DFT code, with the cells pooled. A participation ratio is 1 where all atoms share a mode's energy equally.", "known_error": "They weren't checked against measurements. In four cells of various glasses, VASP's wavenumbers agreed within about 5 cm⁻¹ (root mean square). So small a cell describes the lowest band poorly, and overstates a localised mode's participation ratio.", "columns": ["per cent of the modes", "their mean diffusivity in mm²/s", "per cent of the conductivity at 300 K", "their mean participation ratio at Γ", "per cent of the infrared intensity at Γ, by the Born charges of every cell"], "by_wavenumber_per_cm": {"0 to 50": [0.8, 1.604, 4.1, 0.19, 0.0], "50 to 100": [4.1, 0.718, 9.6, 0.25, 0.6], "100 to 150": [7.3, 0.559, 12.8, 0.3, 1.4], "150 to 200": [8.3, 0.487, 12.5, 0.36, 2.6], "200 to 250": [8.6, 0.442, 11.3, 0.43, 6.1], "250 to 300": [8.6, 0.403, 9.8, 0.46, 9.8], "300 to 350": [8.3, 0.362, 8.0, 0.47, 11.3], "350 to 400": [8.1, 0.346, 7.0, 0.46, 13.2], "400 to 450": [7.6, 0.344, 6.1, 0.42, 11.4], "450 to 500": [7.4, 0.326, 5.2, 0.38, 11.0], "500 to 550": [7.1, 0.3, 4.2, 0.37, 10.0], "550 to 600": [5.7, 0.286, 2.9, 0.35, 7.6], "600 to 650": [4.0, 0.279, 1.8, 0.32, 4.2], "650 to 700": [3.8, 0.293, 1.6, 0.29, 3.2], "700 to 750": [3.6, 0.286, 1.3, 0.27, 3.1], "750 to 800": [3.3, 0.258, 1.0, 0.21, 1.8], "800 to 850": [2.4, 0.195, 0.5, 0.12, 1.8], "850 to 900": [0.9, 0.128, 0.1, 0.07, 0.6], "900 to 950": [0.2, 0.086, 0.0, 0.03, 0.4]}}, "dielectric_response": {"method": "Perturbation theory in r²SCAN+rVV10 by our DFT code, on a shifted 2×2×2 mesh, with the ions' part from the harmonic modes at Γ. One soft mode can dominate that part in a cell, so these are medians over every cell.", "known_error": "These weren't themselves checked against measurements. In 356 oxide cells both constants were a median 2% above those of a method in VASP, whose static constant erred by about 25% against measured oxides. That one was 1.6 to 1.8 times too high for five of nine films with much La or Zr, and only 0.4 to 0.6 of the four highest measured constants, those of Nb₂O₅, SrTa₂O₆, LaLuO₃ and a bismuth borate.", "electronic_dielectric_constant": 4.49, "static_dielectric_constant": 20.6, "mean_born_charges_e": {"Al": 3.11, "O": -2.46, "Ti": 4.73, "Zr": 5.12}}, "run_times": ["r²SCAN+rVV10 relaxation, perturbation theory with a field and Allen–Feldman sums in our DFT code, 6 runs (99 to 101 atoms): 473 to 563 s each on 16 vCPUs (AMD EPYC)."]}